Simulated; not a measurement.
{"formula": "Na3CeBr6", "space_group": "R3", "property": "refractive index and optical absorption", "method": {"name": "r²SCAN+U by independent particles, moved to HSE06's gap, without excitons, local fields, phonons or spin–orbit coupling", "program": "dft", "known_error": "We have no test on magnets, and in our tests on 54 other crystals with direct gaps over 1.2 eV, it missed the refractive index measured below the gap by 3% on average."}, "notes": ["Spin–orbit coupling, which is left out, splits a partly filled f shell, and may change the gap and this spectrum markedly.", "The onsets share the error of HSE06's gap. We have no test on such magnets, and in our tests on 44 magnetic insulators of 3d metals HSE06 missed the measured gap by 0.7 eV on average.", "Coordinates of k are in the reciprocal axes of the conventional cell.", "The remaining notes are on the crystal's structure and ground state.", "In our tests on UO₂, CeO₂ and CeF₃, the gap in r²SCAN+U was about 1 to 3 eV too narrow (against the measured gaps in Chen and Kaltsoyannis, J. Phys. Chem. C 126, 11426, 2022; Lukens et al., Chemical Science, 2023; and Itoh et al., Journal of Luminescence, 2009).", "r²SCAN+U can choose the wrong magnetic order, or give one to a crystal that really has none."], "caution": "Some of these results are doubtful; see the notes after them.", "values": {"refractive_index_at_long_wavelengths": 1.63, "electronic_permittivity": 2.66, "refractive_index_at_589_nm": 1.65, "birefringence_at_long_wavelengths": 0.002, "birefringence_at_589_nm": 0.002, "abbe_number": 50, "onset_of_direct_absorption_at_1_per_μm_eV": 6.28, "onset_above_band_gap_eV": 1.43, "onset_of_direct_absorption_at_10_per_μm_eV": 6.43, "direct_absorption_at_589_nm_per_μm": 0, "efficiency_of_an_ideal_solar_cell_0.5_μm_thick_by_direct_absorption_percent": 0.0}, "structure": {"cell": {"a": 7.435, "c": 20.161}, "sites": [["Na", "3a", 0, 0, 0], ["Na", "3a", 0, 0, 0.1963], ["Na", "3a", 0, 0, 0.4953], ["Ce", "3a", 0, 0, 0.6904], ["Br", "9b", 0.0022, 0.6961, 0.5977], ["Br", "9b", 0.0283, 0.351, 0.7641]], "relaxed_in": "r²SCAN+U (U = 1 eV on Ce)", "starting_structure": "a guess, made by putting other elements into another crystal's structure, and relaxing or resizing it with learned potentials"}, "ground_state": {"method": "r²SCAN+U", "program": "dft", "energy_above_hull_meV_per_atom": 16, "magnetic_order": "ferromagnetic", "kind_of_order_is_decided_in_this_method": false}, "notes_on_the_results": {"notes": ["Every transition is moved up by 2.70 eV, which makes the least direct gap 4.84 eV, as in HSE06. That is also its band gap.", "The transition across r²SCAN+U's least direct gap, at the zone-boundary point k = (0, 0, 1.5), is forbidden or nearly so: its Kane energy 2|p|²/m is under 0.01 eV. No transition at that point up to 3.0 eV higher has a mean Kane energy of 1 eV.", "Direct absorption that is under 1 per μm, but can still matter in a thick piece, begins at the least direct gap of 4.84 eV.", "The polarisations' onsets lie close together: their spread, from where one reaches 1 per μm to where all do, is 0.01 eV.", "Up to 12 eV, the mean ε₂, smoothed by 0.1 eV, has peaks of 0.48 at 6.4 eV, 0.70 at 7.3 eV, 3.9 at 8.4 eV and 4.0 at 10.2 eV.", "The shift exceeds the gap that it corrects, so the strength of the absorption near the edge is uncertain. Where that absorption is strong, the index is uncertain too, even at long wavelengths. In a magnet one shift for all transitions is crude, and those within an ion's own shell, which colour many such crystals, are missing. r²SCAN+U misplaces the f levels of Ce, so the transitions from or to them are unreliable.", "The remaining notes are on the crystal's structure and ground state.", "The magnetic order is undecided, since the lowest states are too close to rank with confidence. The spins lie 7.4 Å or more apart and hardly couple, so they would be paramagnetic at all but the lowest temperatures."]}, "run_times": {"this_property": ["HSE06 single point with band energies (10 atoms, 25 k-points, bands at 3 k-points, spin-polarised): 3.5 min on 16 vCPUs (Intel Xeon).", "r²SCAN+U single point with independent-particle optics, 2 runs (10 atoms, 128 k-points, spin-polarised): 63 s (1 k-point for the optics, 32 empty bands) and 4.3 min (68 empty bands, k·p interpolation between the k-points) on 16 vCPUs (Intel Xeon).", "Together these used 2.4 vCPU-hours."]}}